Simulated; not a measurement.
{"formula": "Hf2MnAl3", "space_group": "R-3m", "property": "orbital make-up of the electronic states", "method": {"name": "r²SCAN, with Löwdin's projections of the states", "program": "our DFT code", "known_error": "In our tests on 61 crystals, our DFT code and VASP agreed within 0.05 eV on a centre and 1 point on a share nine times in ten, but another choice of orbitals often changes a share by 10 to 60% of itself, and typically moves a centre by 0.1 eV, or by 0.3 for an early metal's d and 0.7 for a metal's p."}, "notes": ["Our DFT code projects the states on free atoms' orbitals, made orthogonal by Löwdin's method, and our own script averages over energy, so counts and shares are approximate.", "A shell's centre is the mean energy of the middle 80% of its filled states, over all its element's atoms, and its marks are the means around their 10% and 90% points. Its count includes its share of the bonds, so a formally empty shell has one too.", "Energies are from the Fermi level, and states are counted down to −12 eV, or −17 for Hf 5d and Al 3p. A shell may have gaps between its marks, so its centre is a mean and needn't be a level. Weight in a distant band can pull a mark far out, and the centre too.", "Densities of states are of both spins, and are converged to about 5%, except beside narrow peaks and in dips. Those at the Fermi level are averaged over about 0.1 eV, so beside a steep edge they take in its tail.", "The rest of the states lies in shells that aren't named, such as most elements' outer s, or in no orbital, as between the atoms. Most metals' empty p shells aren't projected on, so their neighbours' counts and shares take in part of that weight.", "These states are calculated without spin–orbit coupling, which would split Hf 5d.", "The remaining notes are on the crystal's structure and ground state.", "r²SCAN can give a metal moments that are too large, or that the real one lacks, and can choose the wrong order."], "caution": "The crystal's structure or ground state is in some doubt; see the notes after the results.", "values": {"filled_shells": {"Hf 5d": {"electrons_per_atom": 3.1, "centre_eV": -1.8, "lower_mark_eV": -5.0, "upper_mark_eV": -0.2}, "Mn 3d": {"electrons_per_atom": 5.7, "centre_eV": -2.62, "lower_mark_eV": -4.0, "upper_mark_eV": -0.8}, "Al 3p": {"electrons_per_atom": 2.4, "centre_eV": -3.4, "lower_mark_eV": -7.2, "upper_mark_eV": -0.9}}, "states_at_the_fermi_level_per_eV_per_atom": 0.67, "mean_states_per_eV_per_atom_in_ranges_from_the_fermi_level": {"−1.5 to 0 eV": 0.7, "−0.3 to 0 eV": 0.74, "0 to 0.3 eV": 0.61, "0 to 1.5 eV": 0.56}, "shares_at_the_fermi_level_percent": {"Hf 5d": 58, "Mn 3d": 21, "Al 3p": 12, "the rest": 9}, "states_at_the_fermi_level_per_eV_per_atom_of_its_element": {"Hf 5d": 1.17, "Mn 3d": 0.83, "Al 3p": 0.16}}, "structure": {"cell": {"a": 5.256, "c": 12.74}, "sites": [["Hf", "6c", 0, 0, 0.3729], ["Mn", "3a", 0, 0, 0], ["Al", "9d", 0.5, 0, 0.5]], "relaxed_in": "r²SCAN", "starting_structure": "a calculated one from the Alexandria database"}, "ground_state": {"method": "r²SCAN", "program": "our DFT code", "energy_above_hull_meV_per_atom": 8, "magnetic_order": "antiferromagnetic"}, "notes_on_the_results": {"notes": ["Within 1.5 eV of the Fermi level the density of states, per eV and atom and averaged over about 0.1 eV, is highest (0.75) at −0.25 eV. Within 1.5 eV of the Fermi level it is lowest (0.48) at +0.80 eV.", "The remaining notes are on the crystal's structure and ground state.", "The crystal lies 8 meV per atom above another structure of this formula, one from Alexandria in space group P6_3/mmc.", "In its magnetic order, a distortion strains the crystal by up to 0.2% and shifts atoms by up to 0.03 Å, which is averaged out in the structure that is given."]}, "run_times": {"this_property": ["Our DFT code, r²SCAN single point with density of states (24 atoms, 192 k-points, 900-point k-mesh for the density of states, spin-polarised): 2.9 min on 16 vCPUs (AMD EPYC)."]}}